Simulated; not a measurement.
{"title": "HBr breaking the Si–Si dimer bond of (*Si)₂(*SiH)SiH, on Si(100)-(2×1), with one H on each dimer atom", "sort": "cleavage of a dimer bond", "process": "chemical etching, by neutral molecules or atoms in a vacuum, with no ions, light or solvent", "equation": "(*Si)₂(*SiH)SiH + HBr(g) → (*Si)₂SiHBr + *SiH₂", "notation": "A star marks an atom that is bound to the rest of the solid, a dot a dangling bond, and (g) one molecule or atom in the gas.", "surface": "Si(100)-(2×1), with one H on each dimer atom.", "molecules": ["HBr, hydrogen bromide"], "series": [{"series": "A molecule breaks one of a surface atom's bonds (the proton's relay: none; the surface: Si(100)-(2×1), with one H on each dimer atom; the site: 1; the bond: to *SiH (a dimer bond); the atom's end groups: H; the atom's bonds to the solid: 3)", "what_changes": "the etchant", "here": "HBr"}, {"series": "A molecule breaks one of a surface atom's bonds (the etchant: HBr; the proton's relay: none; the surface: Si(100)-(2×1), with one H on each dimer atom; the site: 1; the atom's end groups: H; the atom's bonds to the solid: 3; the kind of bond: one to the solid)", "what_changes": "the bond", "here": "to *SiH (a dimer bond)"}, {"series": "A molecule breaks one of a surface atom's bonds (the etchant: HBr; the proton's relay: none; the surface: Si(100)-(2×1), with one H on each dimer atom; the site: 1; the bond: to *SiH (a dimer bond); the atom's bonds to the solid: 3)", "what_changes": "the atom's end groups", "here": "H"}, {"series": "A molecule breaks one of a surface atom's bonds (the etchant: HBr; the proton's relay: none; the atom's end groups: H; the atom's bonds to the solid: 3; the kind of bond: one to the solid)", "what_changes": "the surface and its site, and where an atom has unlike bonds the one that breaks", "here": "Si(100)-(2×1), with one H on each dimer atom; site 1; (*Si)₂(*SiH)SiH; bond to *SiH (a dimer bond)"}], "method": {"slab": "The slab was cut from the bulk crystal, with 7 atomic layers and an H-capped back. The lowest 2 layers and their H are held. For this record DFT relaxed all but the 32 held atoms of the slab's 80 (Si₅₆H₂₄), in a periodic cell of 10.87 by 10.87 Å at 90° (1.18 nm²) that is 25 Å high.", "dft": "Plane-wave PAW DFT, with a cutoff of 510 eV (around which the plane waves fade out), a 2×2 mesh of k-points shifted from Γ by 0.5 and 0.5 of a step, Gaussian smearing of 0.01 eV and a dipole correction. Each gas is one molecule in a box, at the same cutoff. Structures were converged on r²SCAN+rVV10's own forces, to 0.03 eV/Å unless a doubt says otherwise, by our optimiser, in which a learned potential only chooses the next point. Each energy is then a single point with a search for lower electronic states, magnetic ones included. The values in HSE06-D3(BJ), rev-vdW-DF2, RPBE and ωB97M-V are such single points on r²SCAN+rVV10's structures, and not those methods' own minima or saddles. RPBE has no dispersion term, so can put a state that dispersion binds, as it does a large adsorbed molecule, far too high.", "search": "Paths were searched with the potential PET-MAD (PET-MAD-S 1.6, learned from r²SCAN without spin), with D3(BJ) added. From 1 choice of reacting atoms it relaxed 110 poses with the bonds half made, tried to climb from 16 of them to saddles, and drove the bonds from 10 other starts, and found 15 paths, repeats included. 2 of the lowest paths were then tried in DFT. The record gives one that runs downhill from the gas if there is one, and otherwise the lowest, preferring those without side reactions. Each saddle has a negative curvature in DFT, and was followed down on both sides. A lower path, or another reaction altogether, may exist. Any barrier between the gas and the path's start wasn't searched for in DFT. Beside those counts, a second search from 32 new starts, with another learned potential, offered DFT one further path. The lowest product was also sought by a second search, from new starts.", "clusters": "A value “on a cluster” is the slab's in ωB97M-V, plus the named method's less ωB97M-V's on H15BrSi9, which is cut from each structure around the reacting atoms, with H on its 12 cut bonds. A gas is its own cluster. Those runs are the DFT code's, all-electron and scalar-relativistic, with the functionals in x2c-TZVPPall with added diffuse functions, and with no counterpoise correction. CCSD(T) is on restricted Hartree–Fock orbitals, with a frozen core and frozen natural orbitals, in x2c-TZVPPall, and MP2 adds the step to x2c-QZVPPall with diffuse functions, without extrapolating. Whatever the cluster leaves out, such as most of a molecule's binding by dispersion, stays the hybrid's. As a test of the cut, the change from r²SCAN+rVV10 to ωB97M-V in the barrier differs by 0.01 eV between cluster and slab, or 1% of that value.", "zero_point_terms": "They are harmonic, from the vibrations of 10 atoms at and around the reacting bonds, with all the others held.", "warnings": "The optimiser's points go through the program's interface for dynamics, which can warn of a trajectory's energy whenever the search jumps to an unrelated structure. A real change of electronic state at a given structure shows against its single point, and is then listed as a doubt."}, "known_errors": ["Where 17 saddles from the same search were set against experiments, mostly for small molecules on silicon and metals, r²SCAN+rVV10's energy from the gas was off by 0.38 eV on average (70% of their mean size), and too low in 16. Against seven measured activation energies of eliminations from silanes, halodisilanes and germanes in the gas, r²SCAN+rVV10 with zero-point terms was off by 0.18 eV on average (8%), and missed our mark on the changes between like reactions (0.28 eV off, or about 100% of their mean size). On those molecules ωB97M-V (7%) and CCSD(T) (5%) met our marks. The highest step of one atom's removal didn't predict the measured activation energies of eight whole etches of Si and SiO₂, and missed our mark. Three of those, all by halogens or their atoms, had a stage for which no path to a stable product was found, and the other five were off by 0.8 eV on average (about 80%).", "In a random 44 steps with a whole barrier, a harder search from another seed moved that by a mean 0.04 eV (3%), and lowered no highest saddle by over 0.05 eV, but in two it found only a barrier 0.3 or 0.5 eV (5 or 48%) higher. Of eight with a partial or stray path, it lowered one by 1.05 eV (75% of those barriers' mean). Of 11 with no barrier, it gave a saddle in one. ", "Energies are electronic ones, extrapolated to no smearing, with no zero-point, thermal or entropy terms and no spin–orbit coupling. They hold for this slab and coverage, and the slab's size wasn't varied for this case."], "doubts": ["This is the flat monohydride, whereas a wafer that was last cleaned in HF is rougher and richer in H."], "reacting_bonds": {"mechanism_searched": "The reacting Si atom gains Br, and the Si atom from which it parts gains H.", "site_and_mechanism": "directly", "bonds_to_form": ["Si49–Br81", "Si52–H82"], "bonds_to_break": ["Br81–H82", "Si49–Si52"]}, "outcome": "One saddle was found on the path.", "values": [{"quantity": "barrier", "definition": "The energy of the saddle less that of the path's start.", "eV": {"r²SCAN+rVV10": 1.13, "CCSD(T) on a cluster": 1.4, "HSE06-D3(BJ)": 1.21, "rev-vdW-DF2": 1.05, "RPBE": 1.35, "ωB97M-V": 1.34}, "agreement": "The slab's 4 methods with dispersion span 0.29 eV, or 26% of r²SCAN+rVV10's value.", "zero_point_term_to_add_eV": {"r²SCAN+rVV10": -0.02}}, {"quantity": "saddle's energy from the gas", "definition": "The energy of the saddle less that of the reactants apart. It's negative where the saddle lies below the gas's level.", "eV": {"r²SCAN+rVV10": 0.99, "CCSD(T) on a cluster": 1.24, "HSE06-D3(BJ)": 1.02, "rev-vdW-DF2": 0.92, "RPBE": 1.43, "ωB97M-V": 1.19}, "agreement": "The slab's 4 methods with dispersion agree on the sign, and span 0.27 eV, or 27% of r²SCAN+rVV10's value. RPBE, without dispersion, has the same sign as r²SCAN+rVV10.", "zero_point_term_to_add_eV": {"r²SCAN+rVV10": -0.01}}, {"quantity": "reverse barrier", "definition": "The energy of the saddle less that of the path's end.", "eV": {"r²SCAN+rVV10": 1.96, "CCSD(T) on a cluster": 2.24, "HSE06-D3(BJ)": 2.04, "rev-vdW-DF2": 1.84, "RPBE": 1.86, "ωB97M-V": 2.24}, "agreement": "The slab's 4 methods with dispersion span 0.40 eV, or 20% of r²SCAN+rVV10's value.", "zero_point_term_to_add_eV": {"r²SCAN+rVV10": -0.09}}, {"quantity": "largest rise", "definition": "Each method's own largest rise from one state to a later one, between the reactants and the products, among the states that it calculated. In r²SCAN+rVV10 it's from the path's start to the saddle.", "eV": {"r²SCAN+rVV10": 1.13, "CCSD(T) on a cluster": 1.4, "HSE06-D3(BJ)": 1.21, "rev-vdW-DF2": 1.05, "RPBE": 1.43, "ωB97M-V": 1.34}, "agreement": "The slab's 4 methods with dispersion span 0.29 eV, or 26% of r²SCAN+rVV10's value.", "zero_point_term_to_add_eV": {"r²SCAN+rVV10": -0.02}}, {"quantity": "adsorption energy", "definition": "The energy of the path's start less that of the reactants apart. It's negative where the gas binds, before it reacts. Only places near the reacting sites were searched.", "eV": {"r²SCAN+rVV10": -0.14, "CCSD(T) on a cluster": -0.16, "rev-vdW-DF2": -0.13, "RPBE": 0.08, "ωB97M-V": -0.16}, "zero_point_term_to_add_eV": {"r²SCAN+rVV10": 0.01}}, {"quantity": "reaction energy", "definition": "The energy of the path's end less that of the reactants apart. It's negative where the step releases energy. The product is the minimum in which this path ends, and may not be the lowest.", "eV": {"r²SCAN+rVV10": -0.97, "CCSD(T) on a cluster": -1.0, "HSE06-D3(BJ)": -1.02, "rev-vdW-DF2": -0.92, "RPBE": -0.43, "ωB97M-V": -1.05}, "agreement": "The slab's 4 methods with dispersion agree on the sign, and span 0.13 eV, or 13% of r²SCAN+rVV10's value. RPBE, without dispersion, has the same sign as r²SCAN+rVV10.", "zero_point_term_to_add_eV": {"r²SCAN+rVV10": 0.08}}], "rate_constants": {"about": "log₁₀ of rates in s⁻¹ over one saddle at one site, by harmonic transition-state theory. Each takes its method's energies, and r²SCAN+rVV10's quantum vibrations of the atoms that the zero-point terms cover, with those under 50 cm⁻¹ raised to that. The spread is that of the methods with dispersion. It isn't the whole error, since tunnelling, other paths, anharmonic motion and the other atoms' entropy are left out. None is given where a barrier is too low for the theory, or from a molecule that the method binds by under 3kT. They haven't been checked against measurements, and aren't rates of growth or etching.", "tables": [{"of": "From the gas over the saddle. It's for a free site and an ideal gas at 1 Torr, and holds while adsorbed molecules mostly desorb again. None is given where they would mostly fill the site.", "rates": [{"celsius": 25, "log10_per_second": {"r²SCAN+rVV10": -13.8, "CCSD(T) on a cluster": -18.0, "HSE06-D3(BJ)": -14.3, "rev-vdW-DF2": -12.6, "RPBE": -21.2, "ωB97M-V": -17.1}, "spread_in_decades": 5.4}, {"celsius": 250, "log10_per_second": {"r²SCAN+rVV10": -6.6, "CCSD(T) on a cluster": -9.0, "HSE06-D3(BJ)": -6.9, "rev-vdW-DF2": -5.9, "RPBE": -10.8, "ωB97M-V": -8.5}, "spread_in_decades": 3.1}, {"celsius": 600, "log10_per_second": {"r²SCAN+rVV10": -2.6, "CCSD(T) on a cluster": -4.0, "HSE06-D3(BJ)": -2.8, "rev-vdW-DF2": -2.2, "RPBE": -5.1, "ωB97M-V": -3.7}, "spread_in_decades": 1.8}]}, {"of": "From the path's start over the saddle. The molecule can desorb instead, so this doesn't rank gases by how readily they react.", "rates": [{"celsius": 25, "log10_per_second": {"r²SCAN+rVV10": -7.2, "CCSD(T) on a cluster": -11.8, "HSE06-D3(BJ)": -8.6, "rev-vdW-DF2": -5.8, "RPBE": null, "ωB97M-V": -10.8}, "spread_in_decades": 6.0}, {"celsius": 250, "log10_per_second": {"r²SCAN+rVV10": null, "CCSD(T) on a cluster": -1.9, "HSE06-D3(BJ)": -0.1, "rev-vdW-DF2": null, "RPBE": null, "ωB97M-V": -1.3}}]}, {"of": "Backwards from the path's end over the saddle.", "rates": [{"celsius": 25, "log10_per_second": {"r²SCAN+rVV10": -19.1, "CCSD(T) on a cluster": -23.7, "HSE06-D3(BJ)": -20.3, "rev-vdW-DF2": -17.1, "RPBE": -17.4, "ωB97M-V": -23.8}, "spread_in_decades": 6.7}, {"celsius": 250, "log10_per_second": {"r²SCAN+rVV10": -5.3, "CCSD(T) on a cluster": -7.9, "HSE06-D3(BJ)": -6.0, "rev-vdW-DF2": -4.1, "RPBE": -4.3, "ωB97M-V": -8.0}, "spread_in_decades": 3.9}, {"celsius": 600, "log10_per_second": {"r²SCAN+rVV10": 2.1, "CCSD(T) on a cluster": 0.5, "HSE06-D3(BJ)": 1.7, "rev-vdW-DF2": 2.8, "RPBE": 2.7, "ωB97M-V": 0.5}, "spread_in_decades": 2.3}]}]}, "notes": ["A separate search over sites and conformers found no product of this equation alone that lies more than 0.05 eV below this path's."], "states": {"about": "All of these are r²SCAN+rVV10's, unless a key names another method. An atom's number is its place in the cell, and a bonded neighbour is any atom within about 1.3 times the sum of the covalent radii, which at a saddle can be a mere contact. Energies count from the surface before the step, with any arriving gas far away. An imaginary wavenumber is from DFT's curvature along a direction that the optimiser's model gave, so its size is a lower limit. Stiff vibrations are the harmonic ones above 1300 cm⁻¹, of the atoms around the reacting bonds alone. Bader's charges are left out where their basins were doubtful, and on a slab with covalent bonds between like atoms, where their signs can mislead. Löwdin's are on another scale, and are too positive by the electrons that their orbitals miss, as their mean shows. A slab's gap and edges are those of the whole thin slab at its k-points, surface states and underside included, so they aren't the material's own. Those points omit Γ, so they can overstate even the slab's gap, and serve only to compare states. Where a molecule has no bound empty level, its LUMO is a state of its box. The dipole is the whole cell's, and is positive where its positive end is on top.", "in_order": [{"state": "the surface before the step", "is": "a minimum", "lengths_Å": {"Si49–Si52": 2.41}, "stiff_vibrations_per_cm": [2154, 2161], "bonded_neighbours_Å": {"Si49": "H73 1.49, Si41 2.36, Si48 2.36, Si52 2.41", "Si52": "H76 1.49, Si43 2.36, Si44 2.36, Si49 2.41"}, "loewdin_charges_e": {"Si49": 0.15, "Si52": 0.15, "mean of all atoms": 0.04}, "gap_eV": {"r²SCAN+rVV10": 1.69, "HSE06-D3(BJ)": 2.12}, "band_edges_from_the_vacuum_eV": {"r²SCAN+rVV10": {"highest_filled": -5.24, "lowest_empty": -3.56}, "HSE06-D3(BJ)": {"highest_filled": -5.49, "lowest_empty": -3.37}}, "dipole_e_Å": 0.04}, {"state": "the arriving gas", "is": "a molecule of HBr", "lengths_Å": {"Br81–H82": 1.42}, "stiff_vibrations_per_cm": [2637], "bonded_neighbours_Å": {"Br81": "H82 1.42", "H82": "Br81 1.42"}, "loewdin_charges_e": {"Br81": -0.14, "H82": 0.22, "mean of all atoms": 0.04}, "homo_lumo_gap_eV": {"r²SCAN+rVV10": 6.8, "HSE06-D3(BJ)": 7.31}}, {"state": "the path's start", "is": "a minimum", "energy_eV": -0.14, "lengths_Å": {"Si49–Br81": 4.33, "Si52–H82": 3.18, "Br81–H82": 1.42, "Si49–Si52": 2.41}, "stiff_vibrations_per_cm": [2141, 2148, 2588], "bonded_neighbours_Å": {"Si49": "H73 1.50, Si48 2.35, Si41 2.36, Si52 2.41", "Si52": "H76 1.50, Si43 2.35, Si44 2.36, Si49 2.41", "Br81": "H82 1.42", "H82": "Br81 1.42"}, "loewdin_charges_e": {"Si49": 0.14, "Si52": 0.14, "Br81": -0.13, "H82": 0.2, "mean of all atoms": 0.04}, "gap_eV": {"r²SCAN+rVV10": 1.69, "HSE06-D3(BJ)": 2.12}, "dipole_e_Å": -0.07}, {"state": "the saddle", "is": "a saddle", "energy_eV": 0.99, "lengths_Å": {"Si49–Br81": 3.3, "Si52–H82": 1.72, "Br81–H82": 2.08, "Si49–Si52": 2.91}, "angles_deg": {"H82–Br81–Si49": 27, "Si52–Si49–Br81": 64, "Br81–H82–Si52": 121, "Si49–Si52–H82": 32}, "imaginary_wavenumber_per_cm": 519, "stiff_vibrations_per_cm": [1506, 2211, 2212], "bonded_neighbours_Å": {"Si49": "H73 1.48, H82 1.71, Si48 2.35, Si41 2.35, Si52 2.91", "Si52": "H76 1.48, H82 1.72, Si43 2.35, Si44 2.35, Si49 2.91", "Br81": "none", "H82": "Si49 1.71, Si52 1.72"}, "loewdin_charges_e": {"Si49": 0.36, "Si52": 0.36, "Br81": -0.5, "H82": 0.02, "mean of all atoms": 0.04}, "gap_eV": {"r²SCAN+rVV10": 1.71, "HSE06-D3(BJ)": 2.15}, "dipole_e_Å": -0.5}, {"state": "the path's end", "is": "a minimum", "energy_eV": -0.97, "lengths_Å": {"Si49–Br81": 2.24, "Si52–H82": 1.48, "Br81–H82": 2.79, "Si49–Si52": 4.33}, "stiff_vibrations_per_cm": [2159, 2163, 2229], "bonded_neighbours_Å": {"Si49": "H73 1.49, Br81 2.24, Si41 2.35, Si48 2.35", "Si52": "H82 1.48, H76 1.49, Si44 2.35, Si43 2.35", "Br81": "Si49 2.24", "H82": "Si52 1.48"}, "loewdin_charges_e": {"Si49": 0.41, "Si52": 0.27, "H82": -0.05, "mean of all atoms": 0.04}, "gap_eV": {"r²SCAN+rVV10": 1.73, "HSE06-D3(BJ)": 2.16}, "dipole_e_Å": -0.08}]}, "structures": {"about": "Positions in Å of the reacting groups and the atoms that hold them, with the vacuum along +z. The minima and saddles are r²SCAN+rVV10's. The slab is periodic in its plane, so two bonded atoms may be printed a cell apart.", "the path's start": "Si41 4.16 6.72 13.73; Si43 4.00 1.43 13.72; Si44 6.72 4.16 13.73; Si48 1.43 4.00 13.72; Si49 3.22 4.93 14.93; Si52 4.93 3.22 14.93; H73 2.83 5.29 16.33; H76 5.29 2.83 16.33; Br81 5.45 5.45 18.60; H82 4.63 4.66 17.76", "the saddle": "Si41 4.18 6.76 13.78; Si43 3.96 1.41 13.67; Si44 6.76 4.18 13.78; Si48 1.41 3.96 13.67; Si49 3.03 5.08 14.96; Si52 5.08 3.03 14.96; H73 2.44 5.44 16.28; H76 5.44 2.44 16.28; Br81 5.34 5.34 17.30; H82 4.34 4.35 15.77", "the path's end": "Si41 4.14 6.77 13.73; Si43 4.03 1.39 13.73; Si44 6.77 4.12 13.73; Si48 1.39 4.01 13.74; Si49 2.48 5.67 14.99; Si52 5.54 2.61 15.05; H73 1.44 6.72 15.19; H76 6.52 1.63 15.60; Br81 3.02 5.14 17.10; H82 4.88 3.28 16.19"}, "run_times": ["search for the step's paths with the learned potential PET-MAD and D3(BJ) (82 atoms): 1,822 s on 16 vCPUs (AMD EPYC).", "starts for a second search with the learned potential PET-MAD and D3(BJ) (82 atoms): 160 s on 8 vCPUs (Intel Xeon).", "searches for saddles and their ends with a learned potential, and not DFT (82 atoms): 47 s on one shared H100.", "single points on a second search's paths with the learned potential PET-MAD and D3(BJ) (82 atoms): 30 s on 4 vCPUs (AMD EPYC).", "r²SCAN+rVV10 relaxation, with the learned potential PET-MAD choosing the steps, 5 runs (80 to 82 atoms): 25 to 64 s each on 16 vCPUs (AMD EPYC).", "r²SCAN+rVV10 single point, with a search for lower electronic states, 8 runs (80 to 82 atoms): 41 to 101 s each on 16 vCPUs (AMD EPYC, Intel Xeon).", "r²SCAN+rVV10 relaxation of a molecule in the DFT code, with the learned potential PET-MAD choosing the steps (2 atoms): 11 s on 8 vCPUs (AMD EPYC).", "r²SCAN+rVV10 single point of a molecule in the DFT code, with a search for lower electronic states (2 atoms): 13 s on 8 vCPUs (AMD EPYC).", "r²SCAN+rVV10 search for saddles and their ends in the DFT code, with the learned potential PET-MAD choosing the steps (82 atoms): 456 s on 16 vCPUs (AMD EPYC).", "search for the lowest product with the learned potential PET-MAD and D3(BJ) (82 atoms): 165 s on 16 vCPUs (AMD EPYC).", "first guesses at the step's saddles with the learned potential PET-MAD and D3(BJ) (82 atoms): 244 s on 16 vCPUs (AMD EPYC).", "relaxations with a learned potential, and not DFT (82 atoms): 34 s on one shared H100.", "checks of the proposed structures with the learned potential PET-MAD and D3(BJ) (82 atoms): 16 s on 8 vCPUs (AMD EPYC).", "rev-vdW-DF2 single point of a molecule in the DFT code, with a search for lower electronic states (2 atoms): 11 s on 8 vCPUs (AMD EPYC).", "RPBE single point of a molecule in the DFT code, with a search for lower electronic states (2 atoms): 6 s on 8 vCPUs (AMD EPYC).", "HSE06-D3(BJ) single point of a molecule in the DFT code, with a search for lower electronic states (2 atoms): 15 s on 8 vCPUs (AMD EPYC).", "ωB97M-V single point of a molecule in the DFT code, with a search for lower electronic states (2 atoms): 37 s on 8 vCPUs (AMD EPYC).", "rev-vdW-DF2 single point, with a search for lower electronic states (80 atoms): 26 s on 16 vCPUs (AMD EPYC).", "RPBE single point, with a search for lower electronic states (80 atoms): 30 s on 16 vCPUs (AMD EPYC).", "HSE06-D3(BJ) single point, with a search for lower electronic states (80 atoms): 15 s on one H200.", "ωB97M-V single point, with a search for lower electronic states (80 atoms): 29 s on one H200.", "rev-vdW-DF2 single points on 3 structures in the DFT code, with a search for lower electronic states (82 atoms): 159 s on 16 vCPUs (AMD EPYC).", "RPBE single points on 3 structures in the DFT code, with a search for lower electronic states (82 atoms): 95 s on 16 vCPUs (AMD EPYC).", "HSE06-D3(BJ) single points on 3 structures in the DFT code, with a search for lower electronic states (82 atoms): 37 s on one H200.", "ωB97M-V single points on 3 structures in the DFT code, with a search for lower electronic states (82 atoms): 111 s on one H200.", "r²SCAN+rVV10 force constants by finite differences in the DFT code, 4 runs (80 to 82 atoms): 271 to 424 s each on 16 vCPUs (AMD EPYC, Intel Xeon).", "r²SCAN+rVV10 force constants by finite differences in the DFT code (2 atoms): 19 s on 8 vCPUs (AMD EPYC).", "single points of a molecule or a capped cluster in HSE06-D3(BJ), ωB97M-V, r²SCAN+rVV10, in a triple-zeta basis, in the DFT code, 5 runs (2 to 25 atoms): 4 to 67 s each on 8 vCPUs (AMD EPYC).", "CCSD(T) of a molecule or a capped cluster in a triple-zeta basis, with MP2 in a quadruple-zeta one, in the DFT code, 4 runs (23 to 25 atoms): 119 to 274 s each on 32 vCPUs (AMD EPYC, Intel Xeon).", "CCSD(T) of a molecule or a capped cluster in a triple-zeta basis, with MP2 in a quadruple-zeta one, in the DFT code (2 atoms): 5 s on 8 vCPUs (AMD EPYC)."]}